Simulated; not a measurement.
{"formula": "Ni3Mo2O8(TeO3)", "space_group": "C2/m", "property": "phonon spectrum", "method": {"name": "harmonic phonons by finite displacements in r²SCAN+U", "program": "The DFT code for the forces and phonopy 4.13 for the interpolation, with our own scripts for the force constants and sums", "known_error": "In our tests of r²SCAN on magnetic insulators, mostly with a U, the highest optical frequency at Γ, without any longitudinal shift, was typically 1% from the measured one and at worst 35% (17 crystals), and the entropy, which lacks the spins' part, up to 22% too low (4)."}, "notes": ["The force constants are from frozen waves at 6 distinct wavevectors, on a superlattice that is at least 12 Å across.", "The LO–TO splitting is from Born charges and ε∞ found by perturbation theory with PBEsol+U, on the crystal as relaxed in PBEsol+U, with a U of 4.38 eV on Mo and 6.2 eV on Ni, so the longitudinal modes and the highest frequency are less sure than the rest.", "The optical frequencies at Γ are without the shift of the longitudinal modes.", "The sums over the modes are given whether or not the crystal survives to each temperature, and leave out anharmonicity, thermal expansion and the spins' part.", "An instability between the calculated wavevectors could be missed, as could a weak one to a uniform strain.", "The Debye temperature is that of a Debye spectrum with the same mean frequency, and can lie far from the usual one, which rests on the sound waves.", "The dispersion's lines are in the reciprocal axes of the conventional cell, and run from Γ up to the wave that doubles the primitive cell. A point with * is interpolated, which is least sure for the lowest branches, and can make a real mode imaginary. At ζ = 0 the longitudinal modes have their shift for that direction. Only the lowest and the highest modes are listed, and … stands for the rest.", "Wavevectors q are in the reciprocal axes of the conventional cell.", "The values leave out spin–orbit coupling.", "The remaining notes are on the crystal's structure and ground state.", "In our tests on oxides of divalent Mn or Ni, the gap in r²SCAN with a U was mostly too narrow, by up to 1.8 eV.", "r²SCAN+U can choose the wrong magnetic order, or give one to a crystal that really has none."], "structure": {"cell": {"a": 9.581, "b": 8.772, "c": 10.097, "beta": 103.41}, "sites": [["Ni", "4i", 0.2391, 0, 0.8901], ["Ni", "8j", 0.2379, 0.1755, 0.6322], ["Mo", "4g", 0, 0.2856, 0], ["Mo", "4i", 0.4667, 0, 0.2628], ["Te", "4i", 0.0841, 0, 0.3154], ["O", "4i", 0.1191, 0, 0.692], ["O", "4i", 0.3682, 0, 0.6052], ["O", "4i", 0.3943, 0, 0.0642], ["O", "8j", 0.1157, 0.1633, 0.9429], ["O", "8j", 0.1195, 0.3461, 0.1698], ["O", "8j", 0.1269, 0.3436, 0.6969], ["O", "8j", 0.1349, 0.1657, 0.4325]], "relaxed_in": "r²SCAN+U (U = 2.4 eV on Ni and 2.7 eV on Mo)", "starting_structure": "a measured one from the Crystallography Open Database"}, "values": {"has_imaginary_modes": false, "highest_frequency_cm-1": 988, "optical_frequencies_at_gamma_cm-1": [78, 80, 85, 87, 100, 111, 116, 126, 130, 133, 140, 142, 150, 151, 155, 162, 167, 181, 183, 187, 188, 197, 200, 206, 209, 216, 218, 222, 224, 227, 229, 236, 250, 252, 254, 258, 259, 263, 264, 267, 271, 275, 278, 286, 302, 304, 309, 316, 316, 321, 328, 337, 353, 358, 360, 366, 367, 372, 380, 380, 383, 384, 390, 401, 402, 408, 411, 412, 415, 426, 430, 436, 438, 452, 468, 485, 496, 598, 604, 614, 648, 661, 671, 688, 689, 704, 737, 741, 745, 762, 783, 880, 894, 901, 921, 934, 938, 940, 960], "highest_longitudinal_frequency_at_gamma_cm-1": 981, "frequencies_at_zone_boundary_cm-1": {"q = (0, 0, 1/2)": [44, 46, 50, 50, 79, 92, 95, 97, 101, 111, 119, 129, 132, 137, 144, 150, 152, 154, 155, 166, 182, 184, 185, 185, 199, 202, 209, 210, 215, 218, 223, 225, 237, 237, 239, 241, 244, 255, 259, 262, 266, 266, 268, 271, 277, 279, 289, 297, 305, 313, 315, 319, 323, 324, 337, 352, 356, 359, 367, 373, 373, 374, 383, 388, 391, 400, 403, 404, 406, 410, 412, 413, 427, 430, 433, 438, 458, 482, 488, 496, 609, 623, 623, 650, 661, 670, 689, 705, 727, 737, 740, 746, 781, 785, 879, 895, 900, 928, 934, 938, 945, 961], "q = (1/2, 1/2, 1/2)": [67, 68, 85, 87, 90, 97, 98, 111, 116, 120, 127, 128, 141, 144, 152, 154, 164, 165, 171, 175, 176, 181, 183, 186, 192, 200, 203, 205, 206, 211, 211, 218, 222, 231, 234, 238, 242, 244, 248, 252, 257, 264, 267, 268, 271, 284, 292, 300, 301, 311, 311, 325, 325, 338, 347, 355, 357, 364, 368, 368, 375, 375, 386, 389, 392, 398, 404, 405, 409, 412, 419, 419, 429, 429, 434, 436, 455, 473, 491, 496, 593, 601, 623, 642, 648, 663, 691, 694, 705, 732, 748, 761, 776, 777, 887, 901, 906, 930, 936, 945, 957, 979], "q = (1/2, 1/2, 0)": [72, 75, 77, 78, 95, 100, 106, 109, 120, 120, 123, 130, 137, 144, 147, 156, 161, 166, 167, 169, 172, 182, 184, 192, 192, 201, 203, 205, 209, 210, 213, 221, 222, 224, 236, 237, 241, 244, 248, 255, 258, 261, 263, 267, 273, 283, 293, 299, 305, 312, 320, 324, 325, 335, 347, 358, 358, 363, 364, 371, 376, 378, 383, 387, 392, 395, 404, 407, 409, 410, 415, 423, 424, 430, 435, 443, 452, 454, 496, 500, 596, 601, 627, 645, 647, 658, 690, 700, 705, 731, 748, 763, 773, 776, 886, 897, 912, 930, 934, 949, 961, 974], "q = (1, 0, 1/2)": [78, 90, 96, 96, 103, 116, 118, 120, 125, 126, 128, 133, 133, 145, 147, 148, 154, 158, 167, 170, 171, 176, 180, 185, 193, 201, 204, 207, 212, 217, 220, 221, 222, 230, 232, 234, 235, 240, 241, 242, 245, 252, 255, 262, 267, 290, 297, 302, 304, 314, 324, 325, 328, 337, 352, 353, 360, 360, 364, 376, 380, 382, 394, 395, 396, 399, 403, 403, 408, 410, 413, 420, 425, 428, 430, 448, 456, 457, 495, 497, 593, 594, 622, 636, 649, 653, 672, 686, 705, 740, 748, 763, 768, 800, 868, 903, 914, 933, 946, 946, 954, 988], "q = (1, 0, 0)": [80, 92, 93, 102, 105, 106, 115, 121, 129, 130, 130, 135, 140, 140, 141, 144, 153, 160, 161, 167, 177, 178, 181, 191, 198, 204, 205, 206, 207, 212, 216, 222, 222, 222, 232, 236, 238, 238, 241, 248, 248, 252, 260, 262, 264, 290, 295, 300, 307, 310, 320, 322, 329, 341, 351, 359, 361, 363, 369, 377, 380, 384, 387, 390, 397, 398, 400, 401, 409, 418, 420, 422, 425, 434, 437, 438, 441, 454, 495, 499, 592, 597, 613, 640, 646, 661, 672, 686, 704, 740, 753, 763, 768, 797, 868, 904, 913, 934, 942, 947, 959, 987]}, "dispersion_cm-1": {"(ζ, 0, 0)": {"ζ = 0": [0, 0, 0, 78, 80, 85, 88, 100, 111, 116, 128, 129, 133, 141, 142, 150, 151, "…", 930, 934, 938, 960, 966], "ζ = 1/2*": [46, 62, 88, 97, 97, 99, 109, 111, 114, 117, 127, 128, 137, 137, 142, "…", 934, 934, 943, 961, 977], "ζ = 1": [80, 92, 93, 102, 105, 106, 115, 121, 129, 130, 130, 135, 140, 140, 141, "…", 934, 942, 947, 959, 987]}, "(0, ζ, 0)": {"ζ = 0": [0, 0, 0, 78, 80, 87, 87, 100, 111, 116, 126, 129, 133, 140, 142, 150, 151, 155, "…", 921, 938, 940, 960, 972], "ζ = 1/2*": [56, 66, 87, 96, 97, 100, 109, 113, 116, 117, 125, 127, 139, 139, 144, "…", 935, 936, 948, 950, 980], "ζ = 1": [80, 92, 93, 102, 105, 106, 115, 121, 129, 130, 130, 135, 140, 140, 141, "…", 934, 942, 947, 959, 987]}, "(0, 0, ζ)": {"ζ = 0": [0, 0, 0, 78, 80, 85, 87, 100, 111, 116, 128, 129, 133, 140, 142, 150, 151, "…", 928, 934, 938, 946, 960], "ζ = 1/4*": [25, 25, 45, 65, 68, 93, 93, 100, 111, 118, 118, 130, 131, 138, 143, 150, 152, "…", 928, 934, 938, 946, 961], "ζ = 1/2": [44, 46, 50, 50, 79, 92, 95, 97, 101, 111, 119, 129, 132, 137, 144, "…", 928, 934, 938, 945, 961]}}, "density_of_states": {"bin_width_cm-1": 50, "percent_of_modes": [0, 5, 10, 10, 13, 9, 7, 11, 10, 4, 0, 1, 4, 3, 3, 3, 0, 2, 4, 2]}, "mean_frequency_cm-1": 378, "mean_frequency_by_element_cm-1": {"Ni": 221, "Mo": 289, "Te": 187, "O": 454}, "debye_temperature_of_the_mean_frequency_K": 724, "widest_gap_cm-1": 89, "branch_groups": [{"branches": 80, "range_cm-1": [0, 500], "kinetic_energy_percent": {"O": 58, "Ni": 22, "Mo": 13}}, {"branches": 14, "range_cm-1": [589, 803], "kinetic_energy_percent": {"O": 90}}, {"branches": 1, "range_cm-1": [868, 888], "kinetic_energy_percent": {"O": 84, "Mo": 16}}, {"branches": 7, "range_cm-1": [894, 988], "kinetic_energy_percent": {"O": 89, "Mo": 11}}], "zero_point_energy_meV_per_atom": 70.2, "vibrational_free_energy_meV_per_atom": {"50 K": 70, "100 K": 69, "200 K": 60, "298 K": 44, "600 K": -40, "1000 K": -207}, "vibrational_entropy_J_per_K_mol_atoms": {"50 K": 1.0, "100 K": 4.4, "200 K": 12.3, "298 K": 19.0, "600 K": 33.7, "1000 K": 45.8}, "isochoric_heat_capacity_J_per_K_mol_atoms": {"50 K": 2.5, "100 K": 7.7, "200 K": 15.0, "298 K": 18.7, "600 K": 22.8, "1000 K": 24.1}, "isochoric_specific_heat_at_298_K_J_per_g_K": 0.473, "mean_on_site_force_constant_N_per_m": {"Ni": 195, "Mo": 786, "Te": 484, "O": 248}, "rms_displacement_along_one_axis_at_298_K_Å": {"Ni": 0.072, "Mo": 0.064, "Te": 0.071, "O": 0.088}, "rms_displacement_along_one_axis_at_0_K_Å": {"Ni": 0.04, "Mo": 0.032, "Te": 0.033, "O": 0.057}, "rms_displacement_by_axis_at_298_K_Å": {"Ni": {"a": 0.072, "b": 0.069, "c": 0.075}, "Mo": {"a": 0.065, "b": 0.063, "c": 0.064}, "Te": {"a": 0.065, "b": 0.076, "c": 0.071}, "O": {"a": 0.087, "b": 0.086, "c": 0.09}}}, "ground_state": {"method": "r²SCAN+U", "program": "dft", "energy_above_hull_meV_per_atom": 0, "magnetic_order": "antiferromagnetic"}, "notes_on_the_results": {"notes": ["The zone's boundary is listed only where a wave doubles the cell. The softest mode there has 35% of its kinetic energy on Te, 25% on Ni, 21% on O and 19% on Mo, and moves the atoms mostly along b. Te moves furthest.", "The forces are those of its calculated antiferromagnetic order at 0 K."]}, "run_times": {"this_property": ["r²SCAN+U single point, 248 runs (spin-polarised): from 50 s (68 atoms, 32 k-points) to 5.3 min (136 atoms, 16 k-points) on 16 vCPUs, summing to 12 h.", "PBEsol+U single point, 2 runs (68 atoms, spin-polarised): 20 s (15 k-points) and 52 s (60 k-points) on 16 vCPUs (AMD EPYC).", "PBEsol+U relaxation (68 atoms, 15 k-points, spin-polarised, 6 steps): 35 s on 16 vCPUs (AMD EPYC).", "PBEsol+U single point with band energies, 2 runs (68 atoms, 60 k-points, spin-polarised): 2.2 min (bands at 59 k-points) and 2.7 min (bands at 62 k-points) on 16 vCPUs (AMD EPYC).", "PBEsol+U DFPT permittivity and Born charges with their ground state (68 atoms, 3×3×3 k-mesh, further k-points of its own for the field's response, spin-polarised): 6.3 min on 16 vCPUs (AMD EPYC).", "phonopy, phonon spectrum and thermal properties from given force constants (34 atoms): 12 s on 4 vCPUs (AMD EPYC).", "phonopy, phonon density of states from given force constants (34 atoms): 6 s on 4 vCPUs (AMD EPYC).", "phonopy, phonon dispersion from given force constants (34 atoms): 3 s on 4 vCPUs (AMD EPYC).", "Together these used 198 vCPU-hours."]}}